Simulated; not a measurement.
{"formula": "VRuRhGe", "space_group": "I-4m2", "property": "plasma frequency and Fermi velocity", "method": {"name": "r²SCAN", "program": "The DFT code and BoltzTraP2 26.3.1", "known_error": "In our tests on 28 metals, its plasma frequencies missed the measured ones by 13% in the median and were mostly too high, most of all in the magnets Fe and FeSn, at 1.7 and 2.6 times the measured."}, "notes": ["BoltzTraP2 interpolated the bands from 192 irreducible k-points. The sums over the Fermi surface are at 300 K, without spin–orbit coupling. The plasma frequency is Drude's, unscreened. All electrons are taken to have one mean free path λ, which isn't calculated. Correlations that make electrons heavier are left out.", "These are the figures of the magnetic order that is given, and can change much with that order."], "caution": "The crystal's structure or ground state is in some doubt; see the notes after the results.", "values": {"plasma_frequency_eV": 3.51, "rms_fermi_velocity_1e5_m_per_s": 3.38, "resistivity_times_mean_free_path_1e-16_ohm_m2": 15.4, "lowest_plasma_frequency_eV": 2.22, "highest_plasma_frequency_eV": 5.2, "resistivity_times_mean_free_path_along_best_axis_1e-16_ohm_m2": 7.81, "resistivity_times_mean_free_path_along_worst_axis_1e-16_ohm_m2": 30.2, "spin_polarisation_of_current_percent": -11}, "structure": {"cell": {"a": 3.971, "c": 6.885}, "sites": [["V", "2a", 0, 0, 0], ["Ru", "2c", 0, 0.5, 0.25], ["Rh", "2d", 0, 0.5, 0.75], ["Ge", "2b", 0, 0, 0.5]], "relaxed_in": "r²SCAN", "starting_structure": "a calculated one from the Alexandria database"}, "ground_state": {"method": "r²SCAN", "program": "dft", "energy_above_hull_meV_per_atom": 51, "magnetic_order": "ferromagnetic"}, "notes_on_the_results": {"notes": ["The plasma frequency is 2.22 eV in the ab plane and 5.20 along c, with a root mean square of 3.51.", "The resistivity times λ is 30.2 × 10⁻¹⁶ Ω m² in the ab plane and 7.81 along c, with a harmonic mean of 15.4.", "The mean plasma frequency is 2.33 eV for the majority spin and 2.62 eV for the minority spin, which add in squares. In these sums the two spins have 0.35 and 0.21 states per eV and atom, with root-mean-square velocities of 2.86 and 4.09 × 10⁵ m/s. With one relaxation time, the current's spin polarisation is 11%, in favour of the minority spin.", "The remaining notes are on the crystal's structure and ground state.", "DFT often gives a metal weak moments that the real one lacks, so this one's may not be real.", "In its magnetic order, a distortion shifts atoms by up to 0.10 Å, which is averaged out in the structure that is given."]}, "run_times": {"this_property": ["r²SCAN single point with band energies, 3 runs (8 atoms, 1,944 k-points, spin-polarised): from 32 s (bands at 75 k-points) to 61 s (bands at 320 k-points) on 16 vCPUs (AMD EPYC), summing to 2.2 min.", "BoltzTraP2, band interpolation and Boltzmann transport, 2 runs (8 atoms, 15 bands): 5 s (75 irreducible k-points) and 6 s (192 irreducible k-points) on 4 vCPUs (Intel Xeon).", "Together these used 36 vCPU-minutes."]}}